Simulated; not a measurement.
{"fragment": "Mo((CH3)3CN)2(N(CH3)2)(NH)", "formula": "MoC10H25N4", "face": "β-Mo₂N(001)", "about": "Part of a network of reactions for the thermal atomic layer deposition of Mo2N on itself. The slab was cut from the crystal at rev-vdW-DF2's lattice (a = 4.244, c = 7.987 Å), and is 10.3 Å thick, with its lowest 67% of atoms held and Mo and N outermost. In rev-vdW-DF2 it had the lowest surface energy of 12 endings with the film's own formula, of 8 low-index faces that aren't polar, each in its smallest cell. In rev-vdW-DF2's tests of this slab with Cl, CO and an adatom, a finer k-mesh than the energies' moved an energy of adsorption by up to 0.03 eV (1.3%), a wider cell (where the site was the same) by 0.01 eV (0.4%), and more held layers by 0.01 eV (0.6%), where the percentages are of those energies' mean size. In rev-vdW-DF2 3.5% of the bulk crystal's phonon modes are imaginary, down to 125i cm⁻¹, so it may distort, though this slab didn't. By that functional's static energies this ending would take up more N wherever the film is stable, so a lone fragment here binds to a face that would probably be partly covered. Vibrations are taken on a rigid slab, so by the reduced mass the stretch of a bond to one of its N, other than H's, can be a quarter or more too low. The film is taken to be this form of the crystal, though it may grow in another, or be amorphous.", "method": "Plane-wave PAW DFT. rev-vdW-DF2 made the structures and vibrations, from starts that learned potentials proposed, and r²SCAN+rVV10, optB88-vdW and RPBE are single points on those structures. optB88-vdW is close kin to rev-vdW-DF2, so their agreement shows little, and RPBE has no dispersion, so it binds large fragments too weakly. A star marks what is adsorbed. Each fragment is alone in its cell on a clean face, where a film that grows is crowded and rough. Energies are electronic, with no zero-point energy unless they say so. The slab is Mo108N54, with its lowest 108 atoms held, in a cell of 1.62 nm² by 27.5 Å, with a dipole correction. Its k-mesh is 2×2 shifted for structures and 2×2 shifted for energies, which are extrapolated from a Gaussian smearing of 0.2 eV. Each energy had a search for lower electronic states. rev-vdW-DF2's also tested for a magnet, and the other methods have spin only where it found one. Free molecules and solids were relaxed in rev-vdW-DF2 too, in cells and meshes of their own, and each method has one cutoff for them and the slab. Atoms count as bonded within 1.22 times the sum of their covalent radii plus 0.1 Å, and hollows of different stacking aren't told apart. Wavenumbers are with the slab held still, so by the reduced mass the stretch of a bond to one of its atoms is too low, by up to about half where that atom is much the lighter.", "search": "The learned potential PET-MAD relaxed 112 starts, which were made by docking it at random sites. It then tried 96 changes to the lowest. Another learned potential relaxed 144 more starts. DFT relaxed 4 of the proposed structures.", "known_errors": ["Against 9 binding energies of H, O and small molecules on Ru, Rh and Ir, derived from measurements, the mean absolute error was 0.33 eV (29% of the mean size) in rev-vdW-DF2, 0.49 (43%) in r²SCAN+rVV10, 0.33 (29%) in optB88-vdW and 0.29 (25%) in RPBE. In rev-vdW-DF2, all of them were too strong. RPBE's error is mostly that of NH₃ and two alkanes, which it binds too weakly or not at all. In rev-vdW-DF2, 7 differences between them of over 0.2 eV (0.61 on average) were 25% off, and 100% had the right sign. So rev-vdW-DF2 missed our pass mark (0.2 eV and 25%, with differences under 50% off and 85% right in sign). Trends between faces are barely tested. No measured case had a halogen, a precursor or a large ligand, or was on Mo or a compound.", "In all 26 whole reactions that were checked against tabulated enthalpies (of metal halides, carbonyls and RuO₄), all four methods put the way from the gaseous precursor to the film too far uphill, by a mean 1.6 to 1.9 eV a molecule (47% to 57% of the mean size). Their spread doesn't show this error, and how it's shared among the steps is unknown.", "A random 75 early fragments were searched again, about three times as hard and from another seed. In rev-vdW-DF2 that found a state over 0.1 eV lower (3% of a mean formation energy) in 6 of them, by at most 0.8 eV. The larger ones among them had had about 50 to 65 starts on PET-MAD, where later ones have 112."], "first_starts_that_became_something_else_on_PET-MAD": {"Mo((CH3)3CN)2(N(CH3)2)* + NH*": 12, "Mo((CH3)3CN)2(NH)* + N(CH3)2*": 6, "Mo((CH3)3CN)(N(CH3)2)(NH)* + (CH3)3CN*": 2, "Mo((CH3)3CN)2(N(CH3)2)N* + H*": 1}, "formation_energy_eV": {"reaction": "Mo(solid) + 10 CH4(g) + 4 NH3(g) → Mo((CH3)3CN)2(N(CH3)2)(NH)* + 13.5 H2(g)", "rev-vdW-DF2": 3.26, "r²SCAN+rVV10": 3.82, "optB88-vdW": 2.78, "RPBE": 9.14, "range": "6.36 eV, 134% of their mean size (1.04 eV without RPBE)", "signs": "agree"}, "in_rev-vdW-DF2": {"bonded": "Mo to 4 Mo; N to 1 Mo (×4)", "bonds_to_the_slab_Å": {"Mo1–Mo(s)": [2.74, 2.74, 2.79, 2.92], "N15–Mo(s)": [1.96], "N29–Mo(s)": [1.96], "N34–Mo(s)": [2.2], "N39–Mo(s)": [1.96]}, "own_bonds_Å": {"C2–C6": 1.54, "C6–C7": 1.54, "C6–C11": 1.54, "Mo1–N15": 2.02, "C6–N15": 1.46, "C16–C20": 1.54, "C20–C21": 1.54, "C20–C25": 1.54, "Mo1–N29": 2.02, "C20–N29": 1.46, "Mo1–N34": 2.25, "C30–N34": 1.47, "N34–C35": 1.47, "Mo1–N39": 1.96}, "bader_charge_e": -1.56, "bader_charges_e": {"Mo1": 1.4, "C2": 0.01, "C6": 0.38, "C7": 0.01, "C11": 0.01, "N15": -1.12, "C16": 0.01, "C20": 0.38, "C21": 0.01, "C25": 0.01, "N29": -1.12, "C30": 0.3, "N34": -1.08, "C35": 0.3, "N39": -1.16}, "work_function_eV": {"clean": 4.16, "with_it": 3.33}, "d_band_centre_of_the_bonded_atoms_when_clean_eV": -0.31, "largest_move_of_a_slab_atom_Å": 0.18, "wavenumbers_cm-1": "60 69 73 78 80 92 125 130 153 180 204 212 213 222 223 234 236 236 252 265 267 277 279 302 304 334 334 339 344 357 363 373 385 392 433 452 491 498 510 534 540 579 601 634 730 766 771 871 872 886 888 914 915 917 963 979 983 990 1005 1007 1007 1051 1101 1112 1150 1157 1179 1179 1186 1187 1191 1285 1286 1320 1323 1345 1349 1349 1371 1401 1403 1408 1413 1413 1418 1423 1424 1425 1434 1434 1439 1443 1444 1449 1451 2748 2753 2773 2774 2873 2875 2883 2885 2927 2929 2959 2961 2966 2968 2993 2996 2998 2999 3015 3016 3018 3018 3080 3085 3387", "poses_and_their_eV_above_it_on_the_structures_mesh": [["Mo to 4 Mo; N to 1 Mo (×4)", 0.0], ["Mo to 4 Mo; N to 1 Mo (×4)", 0.08], ["Mo to 4 Mo; H to 1 Mo; N to 1 Mo (×4)", 0.11], ["Mo to 4 Mo and 1 N; N to 1 Mo (×4)", 0.83]], "structure_Å": "Mo1 0.00 0.00 1.73; C2 -0.76 4.04 3.12; H3 -0.44 4.78 3.87; H4 -1.75 3.66 3.42; H5 -0.87 4.57 2.15; C6 0.28 2.92 2.98; C7 1.66 3.55 2.73; H8 2.00 4.12 3.61; H9 2.41 2.78 2.48; H10 1.58 4.29 1.90; C11 0.33 2.10 4.29; H12 0.54 2.75 5.15; H13 1.13 1.34 4.23; H14 -0.63 1.60 4.46; N15 -0.05 2.01 1.87; C16 -0.76 -4.04 3.12; H17 -1.74 -3.66 3.43; H18 -0.87 -4.57 2.16; H19 -0.43 -4.78 3.88; C20 0.28 -2.92 2.98; C21 0.34 -2.10 4.28; H22 1.14 -1.34 4.23; H23 -0.62 -1.59 4.46; H24 0.55 -2.74 5.15; C25 1.66 -3.55 2.73; H26 2.01 -4.12 3.61; H27 2.41 -2.79 2.48; H28 1.58 -4.29 1.90; N29 -0.05 -2.01 1.87; C30 -2.91 1.17 2.52; H31 -2.42 2.09 2.19; H32 -2.89 1.13 3.62; H33 -3.99 1.19 2.22; N34 -2.24 0.00 1.94; C35 -2.91 -1.17 2.52; H36 -2.42 -2.09 2.19; H37 -3.99 -1.19 2.22; H38 -2.89 -1.13 3.62; N39 1.96 0.00 1.79; H40 2.73 0.00 2.47; Mo(s) 2.04 0.00 -0.17; Mo(s) -2.14 0.00 -0.25; Mo(s) -0.04 -2.05 -0.09; Mo(s) -0.04 2.05 -0.09"}, "doubts": ["Some of these results are doubtful; see the notes after them."], "notes_on_the_results": {"doubts": ["It had the program's warning on its electronic state: density in vacuum."]}, "run_times": ["a search for a fragment's poses with the learned potential PET-MAD (202 atoms): 3,079 s on 16 vCPUs (Intel Xeon).", "relaxations with a learned potential, and not DFT (202 atoms): 48 s on one shared H100.", "rev-vdW-DF2 relaxation of a slab, 5 runs (162 to 202 atoms): 446 to 2,436 s each on 16 vCPUs (AMD EPYC, Intel Xeon).", "rev-vdW-DF2 single point on a slab, with a search for lower electronic states, 3 runs (162 to 202 atoms): 73 to 807 s each on 16 vCPUs (AMD EPYC, Intel Xeon).", "r²SCAN+rVV10 single point on a slab, with a search for lower electronic states, 2 runs (162 to 202 atoms): 229 to 558 s each on 16 vCPUs (AMD EPYC, Intel Xeon).", "optB88-vdW single point on a slab, with a search for lower electronic states, 2 runs (162 to 202 atoms): 88 to 92 s each on 16 vCPUs (AMD EPYC, Intel Xeon).", "RPBE single point on a slab, with a search for lower electronic states, 2 runs (162 to 202 atoms): 68 to 98 s each on 16 vCPUs (AMD EPYC).", "rev-vdW-DF2 force constants of an adsorbate by finite differences in the DFT code, 7 runs (202 atoms): 1,735 to 6,619 s each on 16 vCPUs (AMD EPYC, Intel Xeon)."]}